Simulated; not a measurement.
{"formula": "SrIrSiN", "space_group": "P4/nmm", "property": "Mössbauer parameters", "of": {"nucleus": "193Ir"}, "method": {"name": "r²SCAN", "program": "dft", "known_error": "These runs use's own PAW data, which differ from the ground state's."}, "notes": ["Spin–orbit coupling is left out, which can move the gradients at and beside Ir. In our tests it moved some heavy elements' by next to nothing, and Bi's in Bi₂Se₃ by over half.", "The line was fitted to shifts from −2.26 to +0.26 mm/s, so one outside that range may be further off."], "values": {"sites": {"Ir": {"isomer_shift_mm_per_s": 0.35, "quadrupole_splitting_mm_per_s": 4.98, "Vzz_1e21_V_per_m2": 32.3, "asymmetry": 0, "Vzz_axis": "along c"}}}, "structure": {"origin_choice": 2, "cell": {"a": 3.999, "c": 8.479}, "sites": [["Sr", "2c", 0.25, 0.25, 0.3511], ["Ir", "2a", 0.75, 0.25, 0], ["Si", "2c", 0.25, 0.25, 0.8494], ["N", "2c", 0.25, 0.25, 0.6509]], "relaxed_in": "r²SCAN", "starting_structure": "a guess, made by putting other elements into another crystal's structure, and relaxing or resizing it with learned potentials"}, "ground_state": {"method": "r²SCAN", "program": "dft", "energy_above_hull_meV_per_atom": 0, "magnetic_order": "none"}, "notes_on_the_results": {"notes": ["The parameters are for atoms at rest. Velocities are for the γ ray of 73 keV. The splitting has the sign of eQVzz, for the ground level's tabulated quadrupole moment Q of +751 mb (Stone, IAEA, INDC(NDS)-0833, 2021).", "By Löwdin's projections in the DFT code, Ir's d orbitals hold 8.16 electrons, and dxy + dx²−y² − (dxz + dyz)/2 − dz² is −0.19, with z along the axis of Vzz. These counts move charge from anions to cations, so they compare only between sites with like neighbours, and to about 0.03 electron. A positive imbalance makes Vzz more positive, but uneven p orbitals, which aren't counted, often outweigh it.", "The isomer shift is against Ir metal, from the density at the nucleus by a straight line that is fitted to the measured shifts of 7 sites. So few sites make the known error itself unsure, and five of them are complex ions, which we calculated in salts of our own choice."]}, "run_times": {"this_property": ["r²SCAN single point with electric field gradients (8 atoms, 2,890 k-points): 79 s on 4 vCPUs (Intel Xeon).", "r²SCAN single point with electric field gradients on a coarser k-mesh as a check (8 atoms, 1,280 k-points): 21 s on 4 vCPUs (Intel Xeon).", "r²SCAN single point (8 atoms, 648 k-points): 14 s on 4 vCPUs (AMD EPYC).", "Together these used 7.6 vCPU-minutes."]}}